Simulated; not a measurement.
{"formula": "PrH2", "space_group": "Fm-3m", "property": "relaxed structure and formation energy", "method": {"name": "r²SCAN", "program": "our DFT code", "known_error": "On compounds of trivalent lanthanides with 4f in the core in our tests, it missed measured volumes by 1.5% and five formation enthalpies by 0.1 eV per atom on average. Its competing phases and elements may have used one too. Put on one zero, their energies agreed within 0.13 meV per atom in nine of ten, but about one magnetic run in fifty ended in another state."}, "notes": ["A learned potential took the relaxation's first steps, and DFT finished it. No distortion of lower symmetry was looked for, except any that an order of spins or orbitals brings, so the crystal may be unstable against one.", "The hull is built from a list of measured and predicted phases of these elements, in the same method. Most of those were relaxed by a learned potential and then loosely by DFT, which in a few left the potential's cell as it was.", "The states at the Fermi level are averaged over about 0.1 eV.", "The formation energy leaves out zero-point energy, which matters with so much hydrogen.", "The formation energy is relative to double hcp Pr and H₂ molecules.", "Our list of phases has no other structure of this formula, so none was compared.", "Pr is calculated as trivalent, with its 4f electrons held in the core, so their moment and levels are left out. Its PAW file is pslibrary's, regenerated with an added f projector that was set by agreement with VASP.", "Holding 4f in the core leaves false steps in formation energy from one lanthanide to the next. The energy above the hull mostly cancels these steps. A frozen 4f shell overstates the lanthanides' contraction. In our r²SCAN tests against measured cells, insulators' volumes were typically 2% too large with Pr or Nd and 1 to 2% too small with Dy to Tm, against 0.5% too large with Y, La or Lu."], "values": {"formation_energy_eV_per_atom": -0.719, "energy_above_hull_meV_per_atom": 0, "band_gap_eV": 0.0, "states_at_fermi_level_per_eV_per_atom": 0.26, "unenhanced_sommerfeld_coefficient_mJ_per_K2_per_mol_of_atoms": 0.61, "density_g_per_cm3": 5.53, "volume_Å3_per_atom": 14.32, "magnetic_order_without_4f_moments": "none", "dimensions_of_bonding": 3, "is_polar": false, "nearest_neighbours_Å": {"Pr–H": 2.41}, "neighbours": {"Pr": "8 H at 2.41 Å and 12 Pr at 3.93 Å [PrH₈ cube]", "H": "4 Pr at 2.41 Å"}, "lowest_mixture_of_other_formulas": [{"formula": "Pr10H21", "space_group": "P-1", "share_of_atoms": 0.984, "formation_energy_eV_per_atom": -0.709, "structure_is_by_analogy": true}, {"formula": "Pr", "share_of_atoms": 0.016}], "energy_above_that_mixture_meV_per_atom": -22}, "measured": ["Measured at an unlisted temperature: a = 5.491 Å (Arons and Cable, Solid State Communications 55, 835, 1985; COD 1537670). That crystal had deuterium in place of hydrogen. The relaxed volume is 3.8% larger.", "The measured magnetic order is antiferromagnetic, at low temperature (quoted by Daou et al., Physica Status Solidi (b), 1989). The calculation holds the 4f electrons of Pr in the core, and so leaves out their moments.", "The measured Néel temperature is 3.35 K, by electrical resistivity (Daou et al., Physica Status Solidi (b), 1989). The calculation holds the 4f electrons of Pr in the core, and so leaves out their moments.", "A real order can be non-collinear, or repeat over a longer distance than any of the few arrangements that are calculated.", "Measured: density 5.65 g/cm³.", "Measured: formation enthalpy -47.4 kcal/mol (298 K).", "Measured: formation enthalpy -200 kJ/mol (single crystal, 298 K).", "Measured: formation enthalpy -207.9 kJ/mol.", "Measured: volume 13.80 Å³/atom (diffraction).", "Measured: volume 13.99 Å³/atom (diffraction)."], "structure": {"cell": {"a": 5.559}, "sites": [["Pr", "4a", 0, 0, 0], ["H", "8c", 0.25, 0.25, 0.25]], "relaxed_in": "r²SCAN", "before_relaxation": {"source": "a measured one, of the deuterated compound, from the Crystallography Open Database", "space_group": "Fm-3m", "cell": {"a": 5.491}, "sites": [["Pr", "4a", 0, 0, 0], ["H", "8c", 0.25, 0.25, 0.25]]}}, "notes_on_the_results": {"notes": ["The relaxed crystal is itself among the listed phases, one from the Materials Project, and the Materials Project or the COD lists a sample in its space group.", "No lower state came from starting with parallel spins."]}, "run_times": {"relaxation_and_ground_state": ["Our DFT code, r²SCAN single point, 4 runs (3 atoms): from 4 s (9×9×9 k-mesh, light settings) to 8 s (9×9×9 k-mesh, spin-polarised, light settings) on 4 vCPUs, summing to 23 s.", "Our DFT code, r²SCAN relaxation, 2 runs (3 atoms): 6 s (1,024 k-points, 5 steps) and 17 s (17×17×17 k-mesh, 4 steps) on 4 vCPUs (Intel Xeon).", "Our DFT code, r²SCAN single point with band energies (3 atoms, 1,024 k-points, bands at 177 k-points): 6 s on 4 vCPUs (Intel Xeon).", "Together these used 3.5 vCPU-minutes."]}}